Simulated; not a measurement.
{"formula": "CdSiAs2", "space_group": "P-4m2", "property": "surface energy and work function", "of": {"face": "(1 1 2)", "termination": "As, with CdSi at 0.11 Å beneath it as cut"}, "method": {"name": "r²SCAN on a slab", "program": "dft", "known_error": "In our r²SCAN tests, work functions were 0.2 eV too low on average and up to 0.7 (37 faces of 16 crystals), and five elements' mean surface energies within 21% of measurement; compounds' are untested."}, "notes": ["The surface stress is rough: in our test on one face of a metal, it went from 0.8 to 1.9 N/m with the mesh and the thickness.", "The cut breaks 4.3 Cd–As (2.61 Å) and 4.3 Si–As (2.40 Å) bonds per nm², for the two new faces together.", "The slab is bare and stoichiometric. A learned potential (PET-OMat) chose its cut and starting positions, from which r²SCAN relaxed it. A reconstruction may have been missed, and no other thickness was tried."], "caution": "Some of these results are doubtful; see the notes after them.", "structure": {"cell": {"a": 3.954, "c": 6.145}, "sites": [["Cd", "1a", 0, 0, 0], ["Si", "1c", 0.5, 0.5, 0.5], ["As", "2g", 0, 0.5, 0.2777]], "relaxed_in": "r²SCAN", "starting_structure": "a calculated one from the Alexandria database", "slab": {"atoms": 28, "thickness_A": 14.5, "surface_cell": {"a": 5.59, "b": 8.31, "gamma": 90.0}}}, "values": {"surface_energy_J_per_m2": 0.47, "work_function_eV": null, "tensile_surface_stress_averaged_over_directions_N_per_m": 0.7, "outer_atoms_move_out_from_slab_middle_A": {"As": 0.3}}, "ground_state": {"method": "r²SCAN", "program": "dft", "energy_above_hull_meV_per_atom": 98, "magnetic_order": "none"}, "notes_on_the_results": {"notes": ["The crystal has next to no gap, but the slab has one of 0.70 eV, and its Fermi level is taken at the middle of that. So its levels are unreliable, and aren't given as values.", "The remaining notes are on the crystal's structure and ground state.", "The crystal lies 98 meV per atom above another structure of this formula, one from the Materials Project in space group I-42d.", "The ground state's bands, in r²SCAN, touch or overlap only slightly, and that functional can close a real gap."]}, "run_times": {"this_property": ["The learned potential PET-OMat, first guess at the structure, which DFT may not use (4 atoms): 11 s on 4 vCPUs (AMD EPYC).", "The learned potential PET-OMat, screening and relaxations of candidate slabs, 3 runs (at most 112 atoms): from 41 s (1 face) to 3.6 min (12 faces) on 16 vCPUs, summing to 5.0 min.", "r²SCAN relaxation in a fixed cell, 4 runs (cell with vacuum): from 19 s (24 atoms, 49 k-points, 5 steps) to 68 s (32 atoms, 30 k-points, 6 steps) on 16 vCPUs, summing to 2.6 min.", "r²SCAN single point, 4 runs (cell with vacuum): from 17 s (16 atoms, 126 k-points) to 2.2 min (28 atoms, 70 k-points) on 16 vCPUs, summing to 5.1 min.", "r²SCAN single point, 4 runs: from 35 s (8 atoms, 1,100 k-points) to 1.7 min (4 atoms, 2,240 k-points) on 4 vCPUs (Intel Xeon), summing to 3.9 min.", "r²SCAN single point with band energies, 2 runs (cell with vacuum): 61 s (24 atoms, 100 k-points, bands at 17 k-points) and 3.7 min (28 atoms, 70 k-points, bands at 22 k-points) on 16 vCPUs (Intel Xeon).", "Together these used 4.9 vCPU-hours.", "These runs were for 4 cuts of its faces together."]}}